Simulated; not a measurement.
{"formula": "Rb2AgHg2Cl8", "space_group": "C2/m", "property": "magnetic ground state among collinear orders", "method": {"name": "r²SCAN+rVV10", "program": "dft", "known_error": "On insulators without a U in our tests, it told rightly whether a magnet has a net moment or is an antiferromagnet in 124 of 135, missed measured ordered moments by 0.4 μB on average, and gave an order to 9 of 22 that really have none. Its competing phases and elements may have used any of our builds. Put on one zero, their energies agreed within 0.13 meV per atom in nine of ten, but about one magnetic run in fifty ended in another state."}, "notes": ["The moments are spins alone, and a site's is that within a sphere whose radius is about 0.4 of its atom's shortest bond.", "A label such as Cl3 counts that element's sites, in the structure's order.", "The values with spin–orbit coupling rest on a further run, with no atom moved and the spins started along c. All the others leave it out.", "Without a U, the gap in r²SCAN+rVV10 of a compound with moments on an open d shell can be several times too narrow."], "caution": "Some of these results are doubtful; see the notes after them.", "values": {"magnetic_order": "antiferromagnetic", "kind_of_order_is_decided_in_this_method": true, "net_moment_μB_per_formula_unit": 0.0, "site_moments_μB": {"Ag": [0.34, -0.34], "Cl3": [0.11, -0.11]}, "with_spin_orbit": {"sizes_of_spin_moments_μB": {"Ag": 0.34}}, "without_it_on_the_same_k_points": {"sizes_of_spin_moments_μB": {"Ag": 0.34}}, "list_of_orders": [{"order": "the ground state's order (spins opposed in half of the Ag–Ag pairs at 6.67 Å and none at 9.49 Å)", "energy_meV_per_magnetic_atom": -28}, {"order": "spins opposed in half of the Ag–Ag pairs at 6.67 Å and all at 9.49 Å", "energy_meV_per_magnetic_atom": -28}, {"order": "spins opposed in none of the Ag–Ag pairs at 6.67 Å and all at 9.49 Å", "energy_meV_per_magnetic_atom": 0.0}, {"order": "parallel spins", "energy_meV_per_magnetic_atom": 0}, {"order": "spins opposed in all of the Ag–Ag pairs at 6.67 Å and all at 9.49 Å", "energy_meV_per_magnetic_atom": 0.1}]}, "structure": {"cell": {"a": 11.448, "b": 6.808, "c": 9.508, "beta": 107.69}, "sites": [["Rb", "4i", 0.4017, 0, 0.1739], ["Ag", "2a", 0, 0, 0], ["Hg", "4i", 0.1381, 0, 0.399], ["Cl", "4i", 0.0766, 0, 0.698], ["Cl", "4i", 0.3508, 0, 0.5054], ["Cl", "8j", 0.1428, 0.2489, 0.1387]], "relaxed_in": "r²SCAN+rVV10", "starting_structure": "a calculated one, made by putting other elements into a structure from the Materials Project or the Crystallography Open Database and relaxing it with the learned potential PET-OMat"}, "ground_state": {"method": "r²SCAN+rVV10", "program": "dft", "energy_above_hull_meV_per_atom": 13}, "notes_on_the_results": {"notes": ["By their coarse meshes of k-points, the list's energies can be several meV off.", "Spins are opposed in half of the Ag–Ag pairs at 6.66 Å and in all at 6.81 Å. The spins form alternating (110) layers, 5.8 Å apart.", "This is the lowest state found from 11 collinear starts. The list's distances and energies, per Ag, are from rougher runs with fewer k-points, on the structure relaxed from parallel spins. With the two compared states relaxed and with the full k-points, this state lies 31 meV per Ag below parallel spins. The list leaves out further states, from +0.1 up."]}}